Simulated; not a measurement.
{"formula": "Y3CoAl", "space_group": "C2/m", "property": "relaxed structure and formation energy", "method": {"name": "r²SCAN", "program": "dft", "known_error": "On magnetic metals in our tests, it missed measured formation enthalpies by 0.08 eV per atom and volumes by 2% on average. Its competing phases and elements may have used any of our builds. Put on one zero, their energies agreed within 0.13 meV per atom in nine of ten, but about one magnetic run in fifty ended in another state."}, "notes": ["A learned potential took the relaxation's first steps, and DFT finished it. No distortion of lower symmetry was looked for, except any that an order of spins or orbitals brings, so the crystal may be unstable against one.", "The hull is built from a list of measured and predicted phases of these elements, in the same method. Most of those were relaxed by a learned potential and then loosely by DFT, which in a few left the potential's cell as it was.", "In our tests the cohesive energies of 22 transition metals missed by 0.4 eV per atom on average, and a compound carries its elements' errors in proportion.", "The states at the Fermi level are averaged over about 0.1 eV.", "A label such as Y1 counts that element's sites, in the structure's order.", "The formation energy is relative to hcp Y (ferromagnetic in r²SCAN, unlike the real metal; the moments lower that metal by about 40 meV per Y atom), ferromagnetic fcc Co (lower in r²SCAN than its usual form) and fcc Al.", "Our list of phases has no other structure of this formula, so none was compared.", "r²SCAN puts the magnetic metals Cr, Fe and Co too low in energy beside many of their compounds, so one that has been made can seem unstable, most of all where that element is among its competing phases. In our tests, the formation energies of CoSb, Co₂P, Zr₂Co, HfCo₂, FeGe, FeSi and Cr₃Si lay about 0.1 to 0.2 eV per atom above measured ones, but those of Pt's alloys with Cr or Fe (CrPt₃, FePt, FePt₃ and Fe₃Pt) lay about as far below.", "r²SCAN can give a metal moments that are too large, or that the real one lacks, and can choose the wrong order."], "structure": {"cell": {"a": 10.072, "b": 6.352, "c": 8.623, "beta": 115.81}, "sites": [["Y", "4i", 0.0199, 0, 0.2276], ["Y", "4i", 0.2986, 0, 0.6702], ["Y", "4i", 0.3147, 0, 0.1333], ["Co", "4g", 0, 0.32, 0], ["Al", "4h", 0, 0.2944, 0.5]], "relaxed_in": "r²SCAN", "before_relaxation": {"source": "a calculated one from the Alexandria database", "space_group": "C2/m", "cell": {"a": 10.004, "b": 6.32, "c": 8.625, "beta": 115.9}, "sites": [["Y", "4i", 0.0189, 0, 0.2251], ["Y", "4i", 0.2995, 0, 0.6715], ["Y", "4i", 0.3137, 0, 0.1339], ["Co", "4g", 0, 0.3151, 0], ["Al", "4h", 0, 0.2927, 0.5]]}}, "values": {"formation_energy_eV_per_atom": -0.173, "energy_above_hull_meV_per_atom": 90, "cohesive_energy_eV_per_atom": 4.31, "band_gap_eV": 0.0, "states_at_fermi_level_per_eV_per_atom": 0.67, "unenhanced_sommerfeld_coefficient_mJ_per_K2_per_mol_of_atoms": 1.59, "density_g_per_cm3": 4.72, "volume_Å3_per_atom": 24.83, "magnetic_order": "antiferromagnetic", "kind_of_order_is_decided_in_this_method": true, "net_moment_μB_per_formula_unit": 0.0, "dimensions_of_bonding": 3, "is_polar": false, "nearest_neighbours_Å": {"Co–Co": 2.29, "Al–Al": 2.61, "Y–Co": 2.77}, "neighbours": {"Y1": "2 Co at 2.77 Å (94° apart), 2 Al at 3.08 Å and 9 Y at 3.40 to 3.77 Å", "Y2": "2 Co at 2.91 Å (46° apart), 4 Al (2 at 3.25 and 2 at 3.29 Å) and 5 Y at 3.51 to 3.68 Å", "Y3": "4 Co (2 at 2.83 and 2 at 3.51 Å, the nearest two 48° apart), 2 Al at 3.17 Å and 5 Y at 3.40 to 3.68 Å", "Co": "1 Co at 2.29 Å and 8 Y (6 at 2.77 to 2.91 and 2 at 3.51 Å)", "Al": "1 Al at 2.61 Å and 8 Y at 3.08 to 3.29 Å"}, "lowest_mixture_of_other_formulas": [{"formula": "Y8CoAl3", "space_group": "P6_3mc", "share_of_atoms": 0.8, "formation_energy_eV_per_atom": -0.295, "structure_is_by_analogy": true}, {"formula": "Y3Co8", "space_group": "Im-3m", "share_of_atoms": 0.147, "formation_energy_eV_per_atom": -0.14, "structure_is_by_analogy": true}, {"formula": "YCo", "space_group": "R-3m", "share_of_atoms": 0.053, "formation_energy_eV_per_atom": -0.116, "structure_is_from": "the Materials Project"}], "energy_above_that_mixture_meV_per_atom": 90}, "run_times": {"relaxation_and_ground_state": ["The learned potential PET-OMat, first guess at the structure, which DFT may not use (10 atoms): 8 s on 4 vCPUs (Intel Xeon).", "r²SCAN single point, 2 runs (10 atoms): 14 s (144 k-points, light settings) and 15 s (48 k-points, spin-polarised) on 4 vCPUs (AMD EPYC).", "r²SCAN single point, 17 runs (spin-polarised): from 13 s (10 atoms, 144 k-points, light settings) to 92 s (20 atoms, 72 k-points, light settings) on 16 vCPUs, summing to 11 min.", "r²SCAN relaxation, 3 runs (spin-polarised): from 40 s (20 atoms, 72 k-points, 6 steps) to 45 s (20 atoms, 100 k-points, 5 steps) on 16 vCPUs, summing to 2.1 min.", "r²SCAN single point with band energies (20 atoms, 200 k-points, bands at 164 k-points, spin-polarised): 89 s on 16 vCPUs (AMD EPYC).", "Together these used 3.9 vCPU-hours."]}}